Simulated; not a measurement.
{"material": "amorphous Ti₇₈Ba₂₂ oxide", "family": "optical oxide films and glasses", "design": {"base": "Ti", "second": "Ba", "second_percent": 22, "third": null, "third_percent": 0, "fourth": null, "fourth_percent": 0}, "nominal_atomic_percent": {"Ba": 7.91, "O": 64.03, "Ti": 28.06}, "method": "One cell of this glass, which learned potentials quenched from the melt and DFT then relaxed. One cell's values scatter about the glass's. Springs kept the hot anions from pairing. So fast a quench leaves more disorder than a real glass has, and the composition may really crystallise or unmix. VASP then calculated the cells in r²SCAN+rVV10 at one k-point, without spin. A cell counts as relaxed if no force is over 0.15 eV/Å. A learned potential proposes how the ions follow a strain or a field, and directions in which it slides are pinned. That can leave one cell's modulus a fifth too high. The moduli are Voigt's averages, an upper bound. Neighbours are counted within 1.32 times the cation's usual distance to its three nearest anions, and their means are over the cations. The mean bond length averages each kind of bond's median. The formation energy is from the elements' crystals and molecules, whose runs had their own cutoff and k-meshes, with no correction. The electrons' responses are plain r²SCAN's. The spectrum is of independent electrons on a finer mesh, with the empty bands raised by HSE06's shift. Tauc's line is fitted where α is 30,000 to 200,000 per cm, and no gap is given where it ends well below the cells' lowest transitions. The index is at 633 nm, from ε∞ in a finite field, with that spectrum's dispersion.", "check_against_measurements": {"summary": "Against measurements on dense films and bulk glasses of oxides and oxynitrides, this method's mean error, and its root-mean-square error in a change, were: density 1% low and 5% (45 cases); Young's modulus 18% low and 21% (29 cases); index 1% high and 3% (34 cases); dielectric constant κ 3% low and 37% (76 cases); Tauc gap 13% low and 23% (31 cases, and 1 with no value). Over amorphous materials of all sorts, they were 1% high and 2% for 50 bond lengths, and 1% high and 13% for 53 coordination numbers. No formation energy or thermal conductivity was compared.", "properties": {"density": {"bar": "met", "least_change_taken_as_resolved": "12%"}, "Young's modulus": {"bar": "missed, with an error in a change of 21% (23% among films), against a bar of 11% and 64% for predicting no change", "least_change_taken_as_resolved": "26%"}, "refractive index": {"bar": "missed, with an error in a change of 4.1% among films, against a bar of 3.5% and 19% for predicting no change", "least_change_taken_as_resolved": "7%"}, "dielectric constant κ": {"bar": "missed, with an error in a change of 37% (45% among films), against a bar of 15% and 90% for predicting no change", "least_change_taken_as_resolved": "57%"}, "Tauc gap": {"bar": "missed, with an error in a change of 23%, against a bar of 9% and 39% for predicting no change", "least_change_taken_as_resolved": "26%"}, "mean bond length": {"bar": "missed, with an error in a change of 2.7% among films, against a bar of 2% and 22% for predicting no change", "least_change_taken_as_resolved": "4%"}, "mean coordination number": {"bar": "missed, with an error in a change of 13% (15% among films), against a bar of 10% and 69% for predicting no change", "least_change_taken_as_resolved": "17%"}}}, "atoms_in_the_cell": {"Ba": 8, "O": 64, "Ti": 28}, "density_g_per_cm3": 4.359, "youngs_modulus_gpa": 100.562, "mean_coordination": 6.278, "mean_bond_length_angstrom": 2.209, "formation_energy_ev_per_atom": -3.368, "static_dielectric_constant": 23.729, "refractive_index": 2.2, "tauc_gap_ev": 4.301, "bulk_modulus_gpa": 79.034, "shear_modulus_gpa": 39.04, "electronic_dielectric_constant": 4.596, "hse06_gap_between_levels_at_gamma_ev": 4.042, "failures": [], "structure_from_the_learned_potential": {"cubic_cell_side_angstrom": 10.96, "positions_angstrom": {"Ba": [[6.53, 9.128, 10.284], [10.83, 10.217, 7.411], [3.826, 2.934, 0.596], [5.418, 8.199, 2.909], [0.653, 7.85, 2.461], [6.564, 10.215, 6.369], [3.456, 5.134, 4.154], [8.352, 5.167, 0.527]], "O": [[2.355, 5.463, 6.559], [4.268, 5.932, 1.778], [5.797, 1.632, 5.04], [1.091, 5.277, 8.807], [7.102, 2.376, 9.304], [2.426, 0.351, 7.105], [5.865, 4.453, 10.712], [8.907, 8.23, 6.689], [1.299, 10.081, 4.113], [8.825, 7.476, 9.593], [1.659, 8.514, 6.318], [6.699, 3.684, 6.836], [10.634, 1.995, 3.592], [4.547, 9.443, 8.457], [6.938, 9.933, 3.917], [7.946, 10.021, 1.413], [3.952, 8.956, 0.532], [0.972, 3.493, 10.547], [10.078, 0.105, 2.258], [8.15, 1.419, 3.664], [4.548, 3.725, 8.285], [10.487, 4.146, 7.037], [7.116, 7.064, 4.811], [8.446, 5.694, 6.459], [5.165, 5.923, 6.554], [1.958, 3.019, 7.85], [0.902, 4.252, 4.291], [2.402, 1.426, 4.311], [10.666, 6.117, 0.209], [2.899, 7.829, 3.803], [9.164, 10.846, 5.308], [4.98, 1.036, 7.628], [8.914, 3.494, 5.197], [4.775, 7.245, 9.746], [4.371, 8.388, 6.048], [6.6, 7.856, 7.882], [1.722, 4.892, 1.731], [2.299, 9.872, 9.647], [2.957, 7.172, 8.19], [1.737, 7.342, 10.74], [0.267, 1.63, 6.044], [7.559, 3.112, 2.042], [10.858, 6.583, 5.804], [6.207, 4.489, 4.248], [0.238, 7.803, 8.415], [4.014, 0.34, 2.087], [9.4, 3.572, 9.193], [1.662, 2.067, 1.97], [9.5, 5.848, 3.893], [3.628, 2.961, 5.851], [1.52, 10.423, 1.489], [3.213, 5.083, 10.142], [3.884, 0.747, 10.253], [10.432, 9.07, 0.22], [6.537, 7.015, 0.82], [9.154, 1.55, 0.335], [8.701, 10.725, 9.583], [10.769, 1.5, 8.954], [10.075, 3.69, 1.813], [9.394, 8.611, 3.783], [7.579, 5.213, 8.667], [8.757, 1.874, 7.221], [4.196, 10.374, 4.584], [4.959, 2.6, 2.902]], "Ti": [[3.124, 10.546, 0.641], [3.072, 8.185, 9.852], [10.387, 4.852, 5.169], [1.229, 6.94, 7.095], [6.271, 3.931, 8.994], [5.092, 6.096, 0.252], [3.615, 10.953, 8.574], [0.979, 0.513, 2.96], [2.786, 9.127, 4.966], [4.716, 7.518, 7.508], [2.04, 1.874, 6.228], [0.752, 3.522, 2.539], [8.971, 7.316, 4.988], [4.139, 1.041, 3.817], [8.701, 3.821, 7.362], [1.497, 5.282, 10.825], [9.344, 10.558, 0.51], [6.674, 5.456, 5.694], [10.648, 7.607, 10.14], [8.902, 1.6, 9.296], [6.6, 2.802, 3.594], [0.296, 3.304, 8.877], [5.17, 2.522, 6.648], [8.189, 7.047, 7.943], [9.526, 1.708, 5.288], [9.158, 2.124, 2.145], [2.805, 4.704, 8.16], [8.554, 10.312, 3.542]]}}, "structure_relaxed_by_dft": {"cubic_cell_side_angstrom": 10.967, "positions_angstrom": {"Ba": [[6.535, 9.138, 10.287], [10.84, 10.212, 7.415], [3.843, 2.945, 0.615], [5.416, 8.219, 2.888], [0.695, 7.878, 2.447], [6.562, 10.222, 6.375], [3.455, 5.143, 4.156], [8.353, 5.171, 0.532]], "O": [[2.377, 5.457, 6.58], [4.253, 5.953, 1.773], [5.829, 1.634, 5.058], [1.096, 5.283, 8.809], [7.121, 2.407, 9.298], [2.412, 0.332, 7.095], [5.86, 4.474, 10.708], [8.916, 8.221, 6.687], [1.327, 10.089, 4.104], [8.825, 7.485, 9.599], [1.637, 8.506, 6.308], [6.708, 3.699, 6.85], [10.647, 1.981, 3.591], [4.555, 9.481, 8.487], [6.946, 9.932, 3.922], [7.961, 10.003, 1.418], [3.94, 8.983, 0.525], [0.99, 3.493, 10.544], [10.085, 0.107, 2.25], [8.16, 1.405, 3.657], [4.554, 3.744, 8.269], [10.489, 4.132, 7.048], [7.119, 7.065, 4.805], [8.449, 5.686, 6.455], [5.17, 5.944, 6.565], [1.964, 3.001, 7.858], [0.904, 4.246, 4.3], [2.394, 1.433, 4.308], [10.677, 6.118, 0.202], [2.922, 7.836, 3.832], [9.174, 10.843, 5.302], [4.971, 1.056, 7.64], [8.91, 3.485, 5.206], [4.766, 7.261, 9.727], [4.367, 8.421, 6.089], [6.611, 7.869, 7.894], [1.719, 4.896, 1.734], [2.271, 9.891, 9.62], [2.945, 7.222, 8.191], [1.739, 7.348, 10.734], [0.265, 1.627, 6.047], [7.579, 3.129, 2.064], [10.865, 6.559, 5.823], [6.191, 4.482, 4.268], [0.231, 7.795, 8.416], [4.006, 0.345, 2.103], [9.416, 3.567, 9.207], [1.668, 2.068, 1.965], [9.512, 5.847, 3.893], [3.64, 2.944, 5.829], [1.507, 10.429, 1.472], [3.215, 5.088, 10.15], [3.857, 0.769, 10.264], [10.439, 9.066, 0.226], [6.522, 7.024, 0.8], [9.142, 1.545, 0.338], [8.706, 10.728, 9.593], [10.776, 1.491, 8.966], [10.095, 3.68, 1.804], [9.411, 8.61, 3.782], [7.604, 5.22, 8.681], [8.762, 1.864, 7.224], [4.198, 10.401, 4.608], [4.978, 2.597, 2.914]], "Ti": [[3.115, 10.582, 0.653], [3.058, 8.224, 9.854], [10.389, 4.843, 5.171], [1.232, 6.926, 7.11], [6.28, 3.953, 8.99], [5.071, 6.11, 0.236], [3.603, 0.007, 8.583], [0.989, 0.518, 2.963], [2.802, 9.133, 5.002], [4.723, 7.517, 7.539], [2.04, 1.867, 6.23], [0.761, 3.521, 2.546], [8.979, 7.31, 4.982], [4.143, 1.058, 3.842], [8.704, 3.806, 7.364], [1.494, 5.286, 10.833], [9.352, 10.554, 0.514], [6.676, 5.467, 5.697], [10.64, 7.61, 10.141], [8.918, 1.6, 9.316], [6.623, 2.798, 3.61], [0.29, 3.298, 8.881], [5.181, 2.528, 6.648], [8.197, 7.047, 7.942], [9.531, 1.689, 5.297], [9.175, 2.119, 2.145], [2.812, 4.678, 8.172], [8.563, 10.303, 3.528]]}}, "run_times": ["melt and quench on the learned potential PET-MAD-S 1.6 (with VASP's single points, to correct its pressure), 6 runs (100 atoms): 7,507 to 10,446 s each on 4 vCPUs (AMD EPYC).", "r²SCAN+rVV10 relaxation in VASP, 6 runs (100 atoms): 518 to 2,250 s each on 16 vCPUs (AMD EPYC).", "r²SCAN response to a field in VASP, 4 runs (100 atoms): 1,205 to 2,355 s each on 16 vCPUs (AMD EPYC, Intel Xeon).", "r²SCAN+rVV10 force constants in VASP, 4 runs (100 atoms): 703 to 1,809 s each on 16 vCPUs (AMD EPYC, Intel Xeon).", "r²SCAN+rVV10 elastic constants in VASP, 6 runs (100 atoms): 1,499 to 3,909 s each on 16 vCPUs (AMD EPYC).", "HSE06 levels in VASP, 4 runs (100 atoms): 213 to 497 s each on 16 vCPUs (AMD EPYC, Intel Xeon).", "r²SCAN optical spectrum in VASP, 4 runs (100 atoms): 784 to 1,195 s each on 16 vCPUs (AMD EPYC)."]}